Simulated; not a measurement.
{"compound": "Mn(CO)4(NO)", "formula": "C4MnNO5", "g_per_mol": 197.0, "ligands_with_charges_guessed_from_their_bond_lengths": {"CO": "[C-]#[O+], bound by 1 C", "NO": "[N-]=O, bound by 1 N"}, "crystal": "The start is a measured structure (Frenz et al., 1969, Inorganic Chemistry 8 1288; COD 4343771). As it's used here, it's in C2/c and is made of molecules, with 2 C4MnNO5 in a primitive cell.", "method": "Plane-wave PAW DFT in VASP 6.6.1, at 520 eV, without spin–orbit coupling. rev-vdW-DF2 relaxed the crystal, with its cell and in its starting symmetry unless a mode at Γ proved clearly unstable, and the free molecule. r²SCAN-D4, r²SCAN+rVV10 and, in all but the dearest crystals, PBE0-D4 are single points on those structures. The compound is taken to stay this crystal and to evaporate whole: melting, other crystal forms, the loss of a ligand and decomposition weren't calculated, so a value doesn't show that it can be sublimed. Each molecule is in a cube that keeps it over 9 Å from its images, with a dipole correction. The crystal's k-mesh is 3×3×2 for its energies, in a primitive cell of 6.6×6.7×9.4 Å. PBE0's exact exchange is cut off at 7 Å in both phases. No larger or smaller molecule was tried in the vapour. Every method shares rev-vdW-DF2's harmonic vibrations. The crystal has no thermal expansion or disorder, which overstates the entropy of sublimation and the pressure. The gas is ideal, with one conformer and any mirror image. Above its melting point the real pressure is the liquid's, which is lower. The vibrations come from finite differences, of 0.015 Å in the gas and 0.015 Å in the crystal, in a cell of 88 atoms at one k-point, with Phonopy and no dipole–dipole correction. Imaginary modes count as real, and none as under 8 cm⁻¹.", "known_errors": ["In a check against measurements, rev-vdW-DF2 met our marks for enthalpies and temperatures, but missed our mark for changes between like compounds. They're mostly halides, carbonyls, cyclopentadienyls and β-diketonates, with no amide or alkoxide. Some vibrations, single points and gases' shapes were redone after its first scores.", "On 69 measured crystals the enthalpy's mean error was 13% in rev-vdW-DF2, 13% in r²SCAN-D4, 19% in r²SCAN+rVV10 and 11% in PBE0-D4, with biases of +8%, +3%, +17% and +3%. Part of that is the measurements', as two of one compound differ by 13% on average, in the 39 that have several. In rev-vdW-DF2 the change between 92 like pairs was off by 14 kJ/mol (81% of its mean size), with the right sign in 40 of the 53 changes of 10 kJ/mol or more.", "On 29, the kelvins at which a measured pressure is reached were off by 8%, 12%, 8% and 12%, in that order of methods, and the pressures by a mean 1.0, 1.6, 1.0 and 1.7 powers of ten. For the 16 metal-organics, hypothetical packings included, log10 of the calculated pressure over the measured one averaged +1.2, +1.9, +0.1 and +2.4, and 9 M(acac)3's entropies of sublimation were 12 to 20% too high, which r²SCAN+rVV10's high enthalpies offset.", "Hypothetical packings were off by 24% in 25 enthalpies and 15% in 6 temperatures, in rev-vdW-DF2. The worst temperature, ZrBr4's, was off by -44%.", "A second DFT program, our DFT code, repeated 44 early crystals' static energies on the same structures. It differed by a mean 1.5% in r²SCAN+rVV10, but was always lower in rev-vdW-DF2: by 4 to 7% for compounds with carbon, and by up to 18% for halides.", "In small crystals, 680 eV (six tested) or finer grids (five) moved the static energies by 0.6% at most. Another 3 Å on the least vacuum and the mesh's least repeat (eleven) moved them by up to 0.3%, or 2% in SbI3. A larger cell for the vibrations moved six crystals' entropies by up to 1.6%, and their lowest optical modes by up to 7%, but in 39 whose first cell had forces of over 0.04 eV/Å it moved the entropy by up to 6%, and in 17 of those a low mode by 10 to 58%. ", "For a random 30 early molecules of over 35 atoms, a longer search of the gas's shapes, from another seed, gained at most 0.6 kJ/mol (0.3% of the static energy). "], "spin": {"net_unpaired_electrons": "0", "about": "The lowest that was found in r²SCAN, for the molecule in its starting shape. It's held in both phases, with the crystal's molecules parallel.", "others_in_kJ_per_mol_above_it": {"2": 162, "4": 392}}, "sublimation": [{"change": "Mn(CO)4(NO), crystal → Mn(CO)4(NO), gas", "static_energy_kJ_per_mol": {"rev-vdW-DF2": 55.8, "r²SCAN-D4": 60.0, "r²SCAN+rVV10": 66.3, "PBE0-D4": 61.8, "range": "10.5 kJ/mol, 17% of their mean size"}, "enthalpy_at_298_K_kJ_per_mol": {"rev-vdW-DF2": 51.0, "r²SCAN-D4": 55.2, "r²SCAN+rVV10": 61.5, "PBE0-D4": 57.0, "range": "10.5 kJ/mol, 19% of their mean size"}, "entropy_at_298_K_and_1_bar_J_per_mol_K": 191, "zero_point_change_kJ_per_mol": -2.6}], "vapour_pressure_over_the_crystal": {"°C": [-125, -75, -25, 25], "log10_Pa": {"r²SCAN-D4": [-4.7, 0.4, 3.4, 5.3], "r²SCAN+rVV10": [-6.9, -1.3, 2.0, 4.2], "PBE0-D4": [-5.3, -0.1, 3.0, 5.0]}, "K_at_which_it_is_133_Pa_(1_Torr)": {"rev-vdW-DF2": 208, "r²SCAN-D4": 225, "r²SCAN+rVV10": 250, "PBE0-D4": 232, "range": "42 K, 18% of their mean size"}}, "parts_of_the_first_static_energy_kJ_per_mol": {"parting_the_rigid_molecules_in_rev-vdW-DF2": 56.1, "their_relaxing_in_the_gas_in_rev-vdW-DF2": -0.3, "the_D4_term_of_r²SCAN-D4": 36.2, "the_D4_term_of_PBE0-D4": 66.3}, "in_rev-vdW-DF2": {"mean_bonds_Å": {"measured": {"Mn–C": 1.868, "Mn–N": 1.798}, "relaxed_crystal": {"Mn–C": 1.837, "Mn–N": 1.686}, "gas": {"Mn–C": 1.838, "Mn–N": 1.684}}, "crystal": {"density_g_per_cm3": 1.911, "short_contacts_between_molecules_Å": {"O···C": 3.13, "O···O": 3.04, "O···N": 3.35, "Mn···O": 3.72}, "lowest_optical_modes_at_Γ_cm-1": "36 36 41 49 59 61 66 73 76 76 77 81", "space_group": "C2/c", "hall_symbol": "-C 2yc", "cell_Å_and_degrees": [11.59, 6.579, 9.398, 90.0, 107.147, 90.0], "fractional_sites": "Mn 0.5000 0.6226 0.2500; O 0.8672 0.3637 0.9825; O 0.7815 0.1801 0.3557; O 0.5000 0.1877 0.2500; N 0.5000 0.3663 0.2500; C 0.9193 0.2727 0.0878; C 0.8653 0.1553 0.3148"}, "gas": {"Mn(CO)4(NO)": {"search": "The learned potential OrbMol-v2 relaxed 32 shaken starts, with any groups turned, and no other isomer tried. DFT relaxed the shape that it has in the crystal's start, and the potential's lowest. They ended within 0.3 kJ/mol.", "ligand_atoms_at_bonding_distance": "Mn has 4 C and 1 N", "dipole_D": 0.44, "symmetry_within_0.3_Å": {"symmetry_number": 2}, "lowest_modes_cm-1": "47 62 82 87 90 92 94 353 358 375 396 436", "structure_Å": "Mn -0.037 -0.085 -0.051; O 2.237 1.482 -1.197; O -1.814 1.978 -1.313; O -1.257 0.762 2.544; O 2.038 -1.466 1.621; O -1.040 -2.382 -1.430; N -0.627 -1.437 -0.863; C 1.354 0.892 -0.730; C -1.139 1.169 -0.838; C -0.765 0.455 1.539; C 1.233 -0.952 0.969"}}}, "doubts": ["Some of these results are doubtful; see the notes after them."], "notes_on_the_results": {"doubts": ["In the relaxed crystal Mn–N is over 4% from the measured length, so the spin, the functional or the measured structure may be wrong."]}, "run_times": ["r²SCAN single point on a molecule, to choose its spin, in VASP, 3 runs (11 atoms): 64 to 143 s each on 16 vCPUs (AMD EPYC).", "rev-vdW-DF2 relaxation of a crystal and its cell in VASP (22 atoms): 339 s on 16 vCPUs (AMD EPYC).", "rev-vdW-DF2 force constants of a crystal by finite differences in VASP (88 atoms): 1,900 s on 16 vCPUs (AMD EPYC).", "phonons and free energies from the force constants, in Phonopy (22 atoms): 3 s on 4 vCPUs (AMD EPYC).", "single points on a crystal, up to r²SCAN+rVV10, in VASP (22 atoms): 131 s on 16 vCPUs (AMD EPYC).", "single points on a crystal, up to PBE0, in VASP (22 atoms): 2,268 s on 16 vCPUs (AMD EPYC).", "rev-vdW-DF2 single point on a molecule in its crystal's shape, in VASP (11 atoms): 81 s on 16 vCPUs (AMD EPYC).", "a search of a molecule's shapes, with the learned potential OrbMol-v2 (11 atoms): 30 s on 8 vCPUs (AMD EPYC).", "rev-vdW-DF2 relaxation of a molecule in VASP, 2 runs (11 atoms): 621 to 844 s each on 16 vCPUs (AMD EPYC).", "rev-vdW-DF2 force constants of a molecule by finite differences in VASP (11 atoms): 1,795 s on 16 vCPUs (AMD EPYC).", "single points on a molecule, up to r²SCAN+rVV10, in VASP (11 atoms): 287 s on 16 vCPUs (AMD EPYC).", "single points on a molecule, up to PBE0, in VASP (11 atoms): 157 s on 16 vCPUs (AMD EPYC)."]}